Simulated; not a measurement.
{"formula": "Y6Sb2AsSe3", "space_group": "C2/m", "property": "plasma frequency and Fermi velocity", "method": {"name": "r²SCAN+rVV10", "program": "The DFT code and BoltzTraP2 26.3.1", "known_error": "In our tests on 28 metals, its plasma frequencies missed the measured ones by 13% in the median and were mostly too high, most of all in the magnets Fe and FeSn, at 1.7 and 2.6 times the measured."}, "notes": ["BoltzTraP2 interpolated the bands from 4483 irreducible k-points. The sums over the Fermi surface are at 300 K, without spin–orbit coupling. The plasma frequency is Drude's, unscreened. All electrons are taken to have one mean free path λ, which isn't calculated. Correlations that make electrons heavier are left out."], "structure": {"cell": {"a": 18.203, "b": 4.175, "c": 8.349, "beta": 102.81}, "sites": [["Y", "4i", 0.1605, 0, 0.0732], ["Y", "4i", 0.1622, 0, 0.59], ["Y", "4i", 0.4977, 0, 0.2371], ["Sb", "4i", 0.3328, 0, 0.6657], ["As", "2a", 0, 0, 0], ["Se", "2c", 0, 0, 0.5], ["Se", "4i", 0.3315, 0, 0.1646]], "relaxed_in": "r²SCAN+rVV10", "starting_structure": "a calculated one from the Alexandria database"}, "values": {"plasma_frequency_eV": 3.64, "rms_fermi_velocity_1e5_m_per_s": 6.19, "resistivity_times_mean_free_path_1e-16_ohm_m2": 24.3, "lowest_plasma_frequency_eV": 3.32, "highest_plasma_frequency_eV": 3.94, "resistivity_times_mean_free_path_along_best_axis_1e-16_ohm_m2": 21.2, "resistivity_times_mean_free_path_along_worst_axis_1e-16_ohm_m2": 28.1}, "ground_state": {"method": "r²SCAN+rVV10", "program": "dft", "energy_above_hull_meV_per_atom": 19, "magnetic_order": "none"}, "notes_on_the_results": {"notes": ["The plasma frequency is 3.94 eV at 11° from a, 3.63 along b and 3.32 at 11° from the normal to the ab plane, with a root mean square of 3.64. On their own k-mesh, these sums have 0.34 states per eV and atom at the Fermi level.", "The resistivity times λ is 21.2 × 10⁻¹⁶ Ω m² at 9° from a, 24.6 along b and 28.1 at 9° from the normal to the ab plane, with a harmonic mean of 24.3."]}, "run_times": {"this_property": ["r²SCAN+rVV10 single point with band energies, 11 runs (12 atoms, 160 k-points): from 14 s (bands at 80 k-points) to 1.7 min (bands at 1,495 k-points) on 16 vCPUs, summing to 8.5 min.", "BoltzTraP2, band interpolation and Boltzmann transport, 4 runs (12 atoms, 5 bands): from 4 s (80 irreducible k-points) to 11 s (1,453 irreducible k-points) on 4 vCPUs (AMD EPYC), summing to 24 s.", "BoltzTraP2, band interpolation and Boltzmann transport (12 atoms, 5 bands, 4,483 irreducible k-points): 48 s on 32 vCPUs (AMD EPYC).", "Together these used 2.7 vCPU-hours."]}}